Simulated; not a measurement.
{"formula": "Sc3Rh", "space_group": "Pnma", "property": "electric field gradients and quadrupole couplings", "method": {"name": "r²SCAN", "program": "dft", "known_error": "In our tests on 74 crystals, 83 quadrupole couplings of various elements lay typically 10% from the measured ones, and within 25% four times in five, though small ones can be far off."}, "notes": ["The gradients are for atoms at rest. Vzz is the tensor's principal value of largest size. A coupling is the size of eQVzz/h, for the isotope's tabulated quadrupole moment Q (Stone, IAEA, INDC(NDS)-0833, 2021). A site's number counts its element's sites in the structure's order."], "caution": "Some of these results are doubtful; see the notes after them.", "values": {"sites": {"Sc1": {"Vzz_1e21_V_per_m2": -3.28, "asymmetry": 0.36, "Vzz_axis": "at 31° to its shortest bond (to Rh)", "isotope": "45Sc", "quadrupole_coupling_size_MHz": 17.5, "highest_NQR_line_MHz": 3.69}, "Sc2": {"Vzz_1e21_V_per_m2": -3.16, "asymmetry": 0.57, "Vzz_axis": "towards a neighbouring Rh", "isotope": "45Sc", "quadrupole_coupling_size_MHz": 16.8, "highest_NQR_line_MHz": 3.48}, "Rh": {"Vzz_1e21_V_per_m2": 9.16, "asymmetry": 0.74}}}, "structure": {"cell": {"a": 6.642, "b": 8.48, "c": 6.061}, "sites": [["Sc", "4c", 0.0333, 0.25, 0.1043], ["Sc", "8d", 0.1806, 0.0563, 0.6817], ["Rh", "4c", 0.4024, 0.25, 0.9732]], "relaxed_in": "r²SCAN", "starting_structure": "a calculated one, made by putting other elements into a structure from the Materials Project or the Crystallography Open Database and relaxing it with the learned potential PET-OMat"}, "ground_state": {"method": "r²SCAN", "program": "dft", "energy_above_hull_meV_per_atom": 9, "magnetic_order": "none"}, "notes_on_the_results": {"notes": ["At Rh, a coarser mesh of k-points may change the gradient by up to a quarter, or by 0.04 × 10²¹ V/m² where it is small."]}, "run_times": {"this_property": ["r²SCAN single point with electric field gradients, 2 runs (16 atoms): 12 s (240 k-points) and 19 s (560 k-points) on 16 vCPUs (AMD EPYC)."]}}